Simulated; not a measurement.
{"formula": "Ge", "space_group": "Fd-3m", "property": "the elastic constants, and the bulk, shear and Young's moduli, in HSE06+D3", "method": {"name": "small strains in HSE06, starting from the crystal as relaxed in HSE06+D3", "program": "dft", "run_in": "HSE06+D3", "as_run": ["The DFT code strained the relaxed crystal in HSE06+D3. Its stresses are corrected for a coarse k-mesh by runs of r²SCAN+rVV10."], "in_general": "The crystal is relaxed in HSE06, with D3 dispersion if its ground state is in HSE06+D3 or has layers, chains or molecules, and strained slightly along each independent direction, in its magnetic order. Each cell's atoms are relaxed on a coarse k-mesh, and r²SCAN's change of stress on a fine one corrects for that, except in magnetic, correlated or nearly gapless insulators. The moduli are Hill's means at 0 K. The DFT code relaxes the crystal and each strained cell's atoms, and gives the stresses. Our own scripts combine them and fit the constants."}, "notes": ["The DFT code strained the relaxed crystal in HSE06+D3. Its stresses are corrected for a coarse k-mesh by runs of r²SCAN+rVV10."], "structure": {"origin_choice": 2, "cell": {"a": 5.619}, "sites": [["Ge", "8a", 0.125, 0.125, 0.125]], "relaxed_in": "HSE06+D3", "starting_structure": "a measured one from the Crystallography Open Database"}, "values": {"bulk_modulus_in_HSE06+D3_in_GPa": 79, "shear_modulus_in_HSE06+D3_in_GPa": 59, "Young's_modulus_in_HSE06+D3_in_GPa": 141}, "notes_on_the_results": {"notes": ["Elastic constants in GPa (atoms relaxed under strains of about 1%): C₁₁ = 135, C₁₂ = 50.5, C₄₄ = 72.6.", "A polycrystal, by Hill's mean: bulk modulus 78.8 GPa, shear modulus 58.5 GPa, Young's modulus 141 GPa, Poisson's ratio 0.20.", "Held at the hybrid's lattice and not its own, and with its atoms relaxed, r²SCAN+rVV10 gives a bulk modulus of 80.8 GPa and a shear modulus of 57.0 GPa."]}, "run_times": {"this_calculation": ["r²SCAN+rVV10 relaxation in a fixed cell for the elastic constants, 3 runs (2 atoms, 11×11×11 k-mesh): from 3 s (1 step) to 16 s (3 steps) on 4 vCPUs (Intel Xeon), summing to 30 s.", "HSE06+D3 relaxation in a fixed cell for the elastic constants, 2 runs (2 atoms, 6×6×6 k-mesh, 1 step): 6 to 32 s each on 16 vCPUs (Intel Xeon).", "r²SCAN+rVV10 single point for the elastic constants, 4 runs (2 atoms): from 2 s (6×6×6 k-mesh) to 6 s (11×11×11 k-mesh) on 4 vCPUs, summing to 16 s.", "Together these used 13 vCPU-minutes."]}}